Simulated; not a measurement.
{"formula": "Na3Sc(PO4)2", "space_group": "C2/m", "property": "effective masses", "method": {"name": "r²SCAN without spin–orbit coupling or phonons, as the bare bands' conductivity masses, averaged over each edge's carriers at 300 K", "program": "The DFT code and BoltzTraP2 26.3.1"}, "notes": ["A carrier's mass is the harmonic mean over directions.", "The distance to the next band is the least at one k-point, among the states within 0.1 eV of the edge.", "Coordinates of k are in the reciprocal axes of the conventional cell.", "The remaining notes are on the crystal's structure and ground state.", "The gap in r²SCAN is typically 20 to 30% too narrow, by our tests."], "caution": "Some of these results are doubtful; see the notes after them.", "values": {"electron_mass_mₑ": 4.1, "electron_masses_by_direction_mₑ": {"along b": 2.4, "along a": 4.0, "along c": 19}, "electron_density_of_states_mass_mₑ": 4.2, "effective_density_of_conduction_states_at_300_K_per_cm3": 2.2e+20, "conduction_bottom_at": "zone-boundary point k = (1, 0, 0)", "distance_to_the_next_conduction_band_eV": 0.16, "hole_mass_mₑ": 3.3, "hole_masses_by_direction_mₑ": {"along b": 2.0, "at 22° from the normal to the ab plane": 3.0, "at 16° from [10−1]": 15}, "hole_density_of_states_mass_mₑ": 4.1, "effective_density_of_valence_states_at_300_K_per_cm3": 2.1e+20, "valence_top_at": "zone-boundary point k = (1, 0, 0)", "distance_to_the_next_valence_band_eV": 0.29}, "structure": {"cell": {"a": 8.644, "b": 5.449, "c": 6.997, "beta": 90.63}, "sites": [["Na", "2a", 0, 0, 0], ["Na", "4i", 0.311, 0, 0.7729], ["Sc", "2c", 0, 0, 0.5], ["P", "4i", 0.3462, 0, 0.2731], ["O", "4i", 0.2345, 0, 0.4432], ["O", "4i", 0.2565, 0, 0.0872], ["O", "8j", 0.0472, 0.2692, 0.7133]], "relaxed_in": "r²SCAN", "starting_structure": "a calculated one, made by putting other elements into a structure from the Materials Project or the Crystallography Open Database and relaxing it with the learned potential PET-OMat"}, "ground_state": {"method": "r²SCAN", "program": "dft", "energy_above_hull_meV_per_atom": 0, "magnetic_order": "none"}, "notes_on_the_results": {"on_the_method": {"known_error": "We have no test on bands as narrow as its electrons' and holes', whose masses depend strongly on the functional, and whose real carriers often hop as small polarons."}}, "run_times": {"this_property": ["r²SCAN single point with band energies, 4 runs (14 atoms, 64 k-points): from 9 s (bands at 93 k-points) to 20 s (bands at 320 k-points) on 16 vCPUs (Intel Xeon), summing to 62 s.", "BoltzTraP2, band interpolation and Boltzmann transport (14 atoms, 6 bands, 347 irreducible k-points): 5 s on 4 vCPUs (AMD EPYC).", "Together these used 17 vCPU-minutes."]}}